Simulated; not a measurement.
{"material": "Pm-3m ScPt₃(100) on Pm-3m ErMg(100)", "family": "joints between two conductors", "design": {"substrate": "ErMg", "film": "ScPt3", "fit": 1}, "method": "One abrupt interface between two stoichiometric slabs in vacuum, at 0 K, with the film strained to the substrate. Indices are on the axes of each space group's standard setting. Each crystal was relaxed beforehand in r²SCAN+rVV10 in VASP. The learned potential PET-MAD ranked its faces and endings, and with D3 chose the arrangement, and but for magnetic metals and some other magnets set the film's thinning and inner displacements and each slab's far face, which DFT holds as they are. r²SCAN+rVV10 in our DFT code (PAW, 480 eV, dipole correction) relaxed up to 6 Å on each side of the interface, and the same atoms of each slab alone, for up to three pairs of endings. The values are those of the pair with the highest work of separation less the cost of its two cuts, which is the potential's less what the bare slabs gain in DFT.", "check_against_measurements": {"summary": "The works were compared with published values for 30 pairs. The 6 pairs of solid elements, whose values rest on estimated surface energies, were 0.27 J/m² off (root mean square), but the 24 of a metal on a carbide, nitride or boride, mostly measured as liquid drops and then raised by 28% (the median by which the solid metals' calculated surface energies exceed their liquids' measured surface tensions), were 1.3 J/m² too high on average, and their differences hardly beat predicting none (1.15 against 1.26 J/m²). The work functions of 41 faces, nearly all of elements, were 0.31 eV off, and 0.11 eV too low on average. Works between other compounds, and the distance, are unchecked. About a fifth of the library was added after this comparison: most of its magnets, ordered alloys and semimetals, every crystal of over 24 atoms, and those with Pr, Nd or a noble gas.", "properties": {"work of separation": {"bar": "missed, with an error in a change of 1.18 J/m², against a bar of 0.45 and 1.44 for predicting no change", "least_change_taken_as_resolved": "1.45 J/m²"}, "contact potential": {"bar": "missed, with an error in a change of 0.41 eV, against a bar of 0.30 and 0.82 for predicting no change", "least_change_taken_as_resolved": "0.45 eV"}}}, "known_limit": "Where our DFT code holds a lanthanide's 4f shell in the core, it uses pslibrary's PAW files with an added f projector. That projector was set by agreement with VASP, so a repeat in VASP isn't wholly independent.", "warnings": ["The 4f electrons of Er are held in the core, as for a trivalent atom, by pslibrary's PAW files with an added f projector that was set by agreement with VASP.", "Nothing tests how far the two crystals would react in time, or whether this interface could be grown. Other faces, endings or oxygen contents can give very different values."], "substrate": {"formula": "ErMg", "space_group": "Pm-3m", "lattice_lengths_A": [3.749, 3.749, 3.749], "face": "(100)", "cells_in_the_ending": 1, "outer_planes_before_relaxing": "Er, Mg at 1.9 Å", "on_the_relaxed_bare_face": "each element's outermost atom lies at a depth of 0.0 Å for Er and 1.8 Å for Mg", "bare_work_function_eV": 3.09}, "film": {"formula": "ScPt3", "space_group": "Pm-3m", "lattice_lengths_A": [3.973, 3.973, 3.973], "face": "(100)", "cells_in_the_ending": 1, "outer_planes_before_relaxing": "Pt₂, ScPt at 2.0 Å", "on_the_relaxed_bare_face": "each element's outermost atom lies at a depth of 0.0 Å for Pt and 1.9 Å for Sc", "note": "The lattice lengths are the unstrained crystal's, and the bare levels the strained film's.", "bare_work_function_eV": 5.26}, "fit": "8 cells of ScPt₃(100) on 9 of ErMg(100), with [01-1] along [010], in 126.5 Å² and 168 atoms; the film is strained by +0.1% and +0.1% in the plane and +0.1% along its normal", "values": {"work_of_separation_J_per_m2": 4.49, "shortest_distance_across_A": 2.55, "contact_potential_eV": 2.17}, "standard_errors": {}, "definitions": {"work_of_separation_J_per_m2": "The energy to part the interface into two relaxed slabs, with the film still strained.", "shortest_distance_across_A": "The shortest distance between an atom of the substrate and one of the film.", "contact_potential_eV": "The film's work function less the substrate's, on the bare faces that join."}, "search": ["the learned potential PET-MAD, with D3's dispersion, relaxed 32 placings of 4 pairs of endings, and has a work of separation of 4.49 J/m² for this one", "ErMg ends, before relaxing and in one cell of its face, in Er, Mg at 1.9 Å", "ScPt₃ ends, before relaxing and in one cell of its face, in Pt₂, ScPt at 2.0 Å", "the potential has no spin, and was given Y in place of Er"], "other_endings": ["in the same DFT with ErMg ending in Mg, Er at 1.9 Å, which ranks 0.67 J/m² behind: contact potential +1.70 eV and work of separation 3.84 J/m², with a bare work function of 3.57 eV for ErMg and Pt–Mg nearest across (its joined cell's furthest atom, of Er, moved 1.51 Å; less sure, for a rearranged joined cell and a slab that may have changed form)", "in the same DFT with ScPt₃ ending in ScPt, Pt₂ at 2.0 Å, which ranks 1.34 J/m² behind: contact potential +1.57 eV and work of separation 3.16 J/m², with a bare work function of 4.66 eV for ScPt₃ and Pt–Er nearest across (its joined cell's furthest atom, of Pt, moved 1.82 Å; less sure, for a rearranged joined cell and the start of a reaction or of mixing)"], "bonding": "shortest distance across 2.55 Å (Pt–Er, the film's atom first); contacts within 1.17 times their covalent radii and 0.7 Å of both atoms' shortest: Pt–Er 28.5 per nm² at 2.55–3.18 Å", "structure": {"cell_A": [[11.246, 0.0, 0.0], [0.0, 11.246, 0.0], [0.0, 0.0, 40.32]], "symbols": "Mg Er Mg Er Mg Er Mg Er Mg Er Mg Er Mg Er Mg Er Mg Er Mg Er Mg Er Mg Er Mg Er Mg Er Mg Er Mg Er Mg Er Mg Er Mg Er Mg Er Mg Er Mg Er Mg Er Mg Er Mg Er Mg Er Mg Er Mg Er Mg Er Mg Er Mg Er Mg Er Mg Er Mg Er Mg Er Mg Er Sc Pt Pt Pt Sc Pt Pt Pt Sc Pt Pt Pt Sc Pt Pt Pt Sc Pt Pt Pt Sc Pt Pt Pt Sc Pt Pt Pt Sc Pt Pt Pt Sc Pt Pt Pt Sc Pt Pt Pt Sc Pt Pt Pt Sc Pt Pt Pt Sc Pt Pt Pt Sc Pt Pt Pt Sc Pt Pt Pt Sc Pt Pt Pt Sc Pt Pt Pt Sc Pt Pt Pt Sc Pt Pt Pt Sc Pt Pt Pt Sc Pt Pt Pt Sc Pt Pt Pt Sc Pt Pt Pt Sc Pt Pt Pt", "substrate_atoms": 72, "positions_from_the_learned_potential_A": [[1.87, 1.87, 7.33], [11.24, 0.0, 9.31], [1.88, 1.87, 11.25], [0.0, 0.0, 13.16], [1.87, 1.87, 15.03], [11.24, 11.24, 16.85], [1.82, 1.83, 18.72], [11.24, 11.24, 20.81], [1.87, 5.62, 7.33], [11.24, 3.75, 9.31], [1.88, 5.62, 11.25], [0.0, 3.75, 13.16], [1.87, 5.62, 15.03], [11.24, 3.77, 16.93], [1.82, 5.62, 18.89], [11.24, 3.51, 20.94], [1.87, 9.37, 7.33], [11.24, 7.5, 9.31], [1.88, 9.37, 11.25], [0.0, 7.5, 13.16], [1.87, 9.37, 15.03], [11.24, 7.48, 16.93], [1.82, 9.42, 18.73], [11.24, 7.73, 20.95], [5.62, 1.87, 7.33], [3.75, 0.0, 9.31], [5.62, 1.87, 11.25], [3.75, 0.0, 13.16], [5.62, 1.87, 15.03], [3.76, 11.25, 16.93], [5.62, 1.81, 18.89], [3.51, 11.25, 20.94], [5.62, 5.62, 7.33], [3.75, 3.75, 9.31], [5.62, 5.62, 11.25], [3.75, 3.75, 13.16], [5.62, 5.62, 15.03], [3.76, 3.76, 17.0], [5.62, 5.62, 19.03], [3.52, 3.52, 20.95], [5.62, 9.37, 7.33], [3.75, 7.5, 9.31], [5.62, 9.37, 11.25], [3.75, 7.5, 13.16], [5.62, 9.37, 15.03], [3.76, 7.48, 17.0], [5.62, 9.43, 18.89], [3.53, 7.72, 20.95], [9.37, 1.87, 7.33], [7.5, 0.0, 9.31], [9.37, 1.87, 11.25], [7.5, 0.0, 13.16], [9.37, 1.87, 15.03], [7.48, 0.0, 16.93], [9.42, 1.82, 18.72], [7.73, 0.0, 20.94], [9.37, 5.62, 7.33], [7.5, 3.75, 9.31], [9.37, 5.62, 11.25], [7.5, 3.75, 13.16], [9.37, 5.62, 15.03], [7.48, 3.76, 17.0], [9.43, 5.62, 18.89], [7.72, 3.52, 20.95], [9.37, 9.37, 7.33], [7.5, 7.5, 9.31], [9.37, 9.37, 11.25], [7.5, 7.5, 13.16], [9.37, 9.37, 15.03], [7.48, 7.48, 17.0], [9.42, 9.42, 18.73], [7.72, 7.73, 20.95], [5.61, 2.82, 32.99], [5.61, 0.01, 32.92], [7.02, 1.42, 30.98], [4.2, 1.42, 30.98], [5.61, 2.82, 28.98], [5.61, 0.01, 28.98], [7.05, 1.39, 27.01], [4.17, 1.39, 27.01], [5.61, 2.78, 25.17], [5.61, 0.01, 25.03], [6.94, 1.52, 23.03], [4.28, 1.52, 23.04], [11.23, 2.82, 32.99], [11.23, 0.01, 32.92], [1.39, 1.42, 30.98], [9.83, 1.42, 30.98], [11.23, 2.82, 28.98], [11.23, 0.01, 28.98], [1.36, 1.38, 26.93], [9.86, 1.38, 26.93], [11.23, 2.78, 24.85], [11.23, 0.01, 24.66], [1.53, 1.54, 22.59], [9.7, 1.55, 22.58], [2.8, 0.01, 32.99], [2.8, 8.44, 32.92], [4.21, 9.85, 30.98], [1.39, 9.85, 30.98], [2.8, 0.01, 28.98], [2.8, 8.44, 28.98], [4.17, 9.88, 27.01], [1.36, 9.88, 26.93], [2.76, 0.01, 24.86], [2.74, 8.5, 25.03], [4.28, 9.75, 23.04], [1.53, 9.71, 22.59], [5.61, 8.44, 32.99], [5.61, 5.63, 32.92], [7.02, 7.04, 30.98], [4.2, 7.04, 30.98], [5.61, 8.44, 28.98], [5.61, 5.63, 28.98], [7.04, 7.07, 27.07], [4.17, 7.07, 27.07], [5.61, 8.49, 25.17], [5.61, 5.63, 25.26], [6.95, 6.98, 23.32], [4.26, 6.98, 23.34], [8.42, 0.01, 32.99], [8.42, 8.44, 32.92], [9.83, 9.85, 30.98], [7.02, 9.85, 30.98], [8.42, 0.01, 28.98], [8.42, 8.44, 28.98], [9.86, 9.88, 26.93], [7.05, 9.88, 27.01], [8.46, 0.01, 24.85], [8.47, 8.5, 25.02], [9.69, 9.71, 22.58], [6.94, 9.75, 23.03], [11.23, 8.44, 32.99], [11.23, 5.63, 32.92], [1.39, 7.04, 30.98], [9.83, 7.04, 30.98], [11.23, 8.44, 28.98], [11.23, 5.63, 28.98], [1.36, 7.07, 27.01], [9.85, 7.08, 27.01], [11.23, 8.48, 24.86], [11.23, 5.63, 25.04], [1.49, 6.96, 23.05], [9.73, 6.96, 23.04], [2.8, 5.63, 32.99], [2.8, 2.82, 32.92], [4.21, 4.23, 30.98], [1.39, 4.23, 30.98], [2.8, 5.63, 28.98], [2.8, 2.82, 28.98], [4.17, 4.2, 27.07], [1.36, 4.19, 27.01], [2.75, 5.63, 25.17], [2.74, 2.77, 25.03], [4.26, 4.29, 23.33], [1.49, 4.31, 23.03], [8.42, 5.63, 32.99], [8.42, 2.82, 32.92], [9.83, 4.23, 30.98], [7.02, 4.23, 30.98], [8.42, 5.63, 28.98], [8.42, 2.82, 28.98], [9.85, 4.19, 27.01], [7.04, 4.2, 27.07], [8.46, 5.63, 25.16], [8.47, 2.77, 25.02], [9.73, 4.3, 23.03], [6.96, 4.29, 23.32]], "relaxed_positions_A": [[1.87, 1.87, 7.33], [11.24, 0.0, 9.31], [1.88, 1.87, 11.25], [0.0, 0.0, 13.16], [1.87, 1.87, 15.03], [11.24, 11.25, 16.78], [1.8, 1.81, 18.63], [11.24, 11.25, 20.77], [1.87, 5.62, 7.33], [11.24, 3.75, 9.31], [1.88, 5.62, 11.25], [0.0, 3.75, 13.16], [1.87, 5.62, 15.03], [11.24, 3.77, 16.87], [1.79, 5.62, 18.87], [11.24, 3.45, 20.87], [1.87, 9.37, 7.33], [11.24, 7.5, 9.31], [1.88, 9.37, 11.25], [0.0, 7.5, 13.16], [1.87, 9.37, 15.03], [11.24, 7.48, 16.87], [1.8, 9.44, 18.63], [11.24, 7.8, 20.87], [5.62, 1.87, 7.33], [3.75, 0.0, 9.31], [5.62, 1.87, 11.25], [3.75, 0.0, 13.16], [5.62, 1.87, 15.03], [3.76, 11.25, 16.87], [5.62, 1.79, 18.87], [3.44, 11.25, 20.87], [5.62, 5.62, 7.33], [3.75, 3.75, 9.31], [5.62, 5.62, 11.25], [3.75, 3.75, 13.16], [5.62, 5.62, 15.03], [3.76, 3.76, 16.98], [5.62, 5.62, 19.03], [3.47, 3.48, 20.89], [5.62, 9.37, 7.33], [3.75, 7.5, 9.31], [5.62, 9.37, 11.25], [3.75, 7.5, 13.16], [5.62, 9.37, 15.03], [3.76, 7.48, 16.98], [5.62, 9.45, 18.87], [3.47, 7.77, 20.89], [9.37, 1.87, 7.33], [7.5, 0.0, 9.31], [9.37, 1.87, 11.25], [7.5, 0.0, 13.16], [9.37, 1.87, 15.03], [7.48, 0.0, 16.87], [9.44, 1.81, 18.63], [7.79, 0.0, 20.86], [9.37, 5.62, 7.33], [7.5, 3.75, 9.31], [9.37, 5.62, 11.25], [7.5, 3.75, 13.16], [9.37, 5.62, 15.03], [7.48, 3.76, 16.98], [9.45, 5.62, 18.87], [7.77, 3.48, 20.89], [9.37, 9.37, 7.33], [7.5, 7.5, 9.31], [9.37, 9.37, 11.25], [7.5, 7.5, 13.16], [9.37, 9.37, 15.03], [7.48, 7.48, 16.98], [9.44, 9.44, 18.63], [7.77, 7.77, 20.89], [5.61, 2.82, 32.88], [5.61, 0.01, 32.81], [7.02, 1.42, 30.86], [4.21, 1.41, 30.86], [5.61, 2.82, 28.87], [5.61, 0.01, 28.87], [7.06, 1.39, 26.88], [4.16, 1.39, 26.88], [5.61, 2.77, 25.03], [5.61, 0.01, 24.92], [6.94, 1.5, 22.89], [4.29, 1.5, 22.9], [11.23, 2.82, 32.88], [11.23, 0.01, 32.81], [1.4, 1.42, 30.86], [9.83, 1.41, 30.86], [11.23, 2.82, 28.87], [11.23, 0.01, 28.87], [1.37, 1.39, 26.81], [9.86, 1.39, 26.81], [11.23, 2.78, 24.72], [11.23, 0.01, 24.6], [1.52, 1.54, 22.47], [9.71, 1.54, 22.46], [2.8, 0.01, 32.88], [2.8, 8.44, 32.81], [4.21, 9.85, 30.86], [1.39, 9.85, 30.86], [2.8, 0.01, 28.87], [2.8, 8.44, 28.87], [4.16, 9.88, 26.89], [1.37, 9.88, 26.81], [2.76, 0.01, 24.73], [2.76, 8.48, 24.88], [4.29, 9.76, 22.9], [1.52, 9.72, 22.46], [5.61, 8.44, 32.88], [5.61, 5.63, 32.81], [7.02, 7.04, 30.86], [4.21, 7.04, 30.86], [5.61, 8.44, 28.87], [5.61, 5.63, 28.87], [7.05, 7.06, 26.94], [4.18, 7.06, 26.94], [5.61, 8.5, 25.04], [5.61, 5.63, 25.13], [6.94, 6.97, 23.16], [4.27, 6.97, 23.17], [8.42, 0.01, 32.88], [8.42, 8.44, 32.81], [9.83, 9.85, 30.86], [7.02, 9.85, 30.86], [8.42, 0.01, 28.87], [8.42, 8.44, 28.87], [9.86, 9.88, 26.81], [7.06, 9.88, 26.89], [8.47, 0.01, 24.72], [8.46, 8.48, 24.87], [9.7, 9.72, 22.46], [6.94, 9.76, 22.89], [11.23, 8.44, 32.88], [11.23, 5.63, 32.81], [1.4, 7.04, 30.86], [9.83, 7.04, 30.86], [11.23, 8.44, 28.87], [11.23, 5.63, 28.87], [1.37, 7.08, 26.89], [9.86, 7.08, 26.88], [11.23, 8.49, 24.73], [11.23, 5.63, 24.92], [1.48, 6.95, 22.9], [9.74, 6.95, 22.89], [2.8, 5.63, 32.88], [2.8, 2.82, 32.81], [4.21, 4.23, 30.86], [1.39, 4.23, 30.86], [2.8, 5.63, 28.87], [2.8, 2.82, 28.87], [4.18, 4.2, 26.94], [1.37, 4.18, 26.89], [2.75, 5.63, 25.04], [2.76, 2.78, 24.87], [4.27, 4.3, 23.17], [1.48, 4.31, 22.89], [8.42, 5.63, 32.88], [8.42, 2.82, 32.81], [9.83, 4.23, 30.86], [7.02, 4.23, 30.86], [8.42, 5.63, 28.87], [8.42, 2.82, 28.87], [9.86, 4.18, 26.88], [7.05, 4.2, 26.94], [8.48, 5.63, 25.03], [8.46, 2.78, 24.87], [9.74, 4.31, 22.89], [6.95, 4.3, 23.16]], "largest_force_eV_per_A": 0.038}, "run_times": ["structure search with the learned potential PET-MAD and D3 (168 atoms): 345 s on 16 vCPUs (AMD EPYC).", "r²SCAN+rVV10 relaxation of a slab in our DFT code, 7 runs (72 to 168 atoms): 37 to 1,129 s each on 16 vCPUs (AMD EPYC).", "r²SCAN+rVV10 single point of a slab in our DFT code, 3 runs (168 atoms): 653 to 965 s each on 60 vCPUs (AMD EPYC, Intel Xeon).", "r²SCAN+rVV10 single point of a slab in our DFT code, 4 runs (72 to 96 atoms): 38 to 169 s each on 16 vCPUs (AMD EPYC)."]}